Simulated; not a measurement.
{"material": "amorphous AlBN₂ on InGaAs₂", "family": "amorphous insulators on silicon, germanium and other cubic channels", "design": {"channel": "InGaAs2", "host": "B", "guest": "Al", "share": 0.5, "nitrogen": 1}, "what": "one cell of amorphous AlBN₂", "formula": "Al37B37N74", "method": "Quenched from the melt with the learned potential PET-MAD, which also gave the vibrations, and relaxed with its cell in r²SCAN (our DFT code). The gap with vibrations is from one snapshot, so its difference from the gap at rest is noisy. A gap is at Γ. It passes over one filled level for every 20 anions, and up to as many empty ones that are spread over fewer than ten atoms. The optical permittivity is from r²SCAN in VASP.", "check_against_measurements": {"summary": "This method failed its check, against internal photoemission from one group on 12 channels and photoemission from seven groups on silicon. Between channels, a change in the insulator's conduction edge over the channel's valence edge was 0.68 eV off (root mean square), where 0.5 was allowed and predicting no change gives 0.70. A change of insulator was 0.69 eV off for electrons, against 0.64, and 0.87 for holes, against 0.92. Without silica, both were about twice as far off as predicting no change. Against internal photoemission, the conduction edges of insulators other than silica lay 0.5 eV too low on silicon, on average, and 0.5 eV too high on germanium. Barriers for holes were 0.7 eV too high on average, and Al₂O₃'s and HfO₂'s on silicon 0.9 to 2.3 eV too high. Nine of the alloy channels weren't compared, SiGe among them. The channel's gap, which the barrier for electrons subtracts, is unchecked, as are the density, the permittivity and the bonds.", "properties": {}}, "caveats": ["By our own rule, a cell is partly crystallised if its cations' strongest Bragg peak is over half a perfect crystal's. Glassy ones have 0.15 to 0.4 of it, and some lie between.", "The hybrid's gaps of these glasses can miss those of real films by about 2 eV either way. Silica's is 9.9 eV against a measured 8.9 (Afanas'ev and Stesmans, 2000)."], "quench_ps": 14.1, "partly_crystallised": false, "density_g_cm3": 2.555, "optical_permittivity_zz": 3.815, "gap_ev": {"r2scan": 3.244, "hse06": 4.061, "dielectric_dependent_pbe0": 4.905, "dielectric_dependent_pbe0_with_vibrations": 4.699}, "cations": {"Al": {"anions_around": 4.081, "median_bond_angstrom": 1.904}, "B": {"anions_around": 2.919, "median_bond_angstrom": 1.457}}, "largest_force_left_ev_angstrom": 0.015, "structure_from_learned_potential": {"lattice_angstrom": [[11.672, 0.0, 0.0], [0.0, 11.672, 0.0], [0.0, 0.0, 11.672]], "sites_fractional": [["B", 0.0449, 0.9451, 0.9473], ["N", 0.6243, 0.2552, 0.8112], ["Al", 0.2634, 0.0862, 0.0102], ["B", 0.8109, 0.6285, 0.0637], ["Al", 0.3976, 0.5811, 0.6602], ["Al", 0.1161, 0.2843, 0.442], ["Al", 0.1649, 0.6996, 0.0864], ["Al", 0.488, 0.0314, 0.0985], ["Al", 0.5692, 0.275, 0.149], ["Al", 0.7696, 0.8175, 0.1588], ["N", 0.3041, 0.0838, 0.5371], ["N", 0.141, 0.1055, 0.6856], ["Al", 0.227, 0.0391, 0.4075], ["N", 0.7085, 0.4033, 0.4891], ["N", 0.28, 0.7659, 0.0111], ["N", 0.1918, 0.3874, 0.9317], ["N", 0.4652, 0.883, 0.7693], ["N", 0.8736, 0.9081, 0.2459], ["N", 0.0433, 0.5081, 0.8309], ["N", 0.0788, 0.4416, 0.3853], ["N", 0.9893, 0.1516, 0.1888], ["Al", 0.1388, 0.988, 0.7987], ["B", 0.3885, 0.7377, 0.466], ["N", 0.1285, 0.7314, 0.2435], ["N", 0.7645, 0.5499, 0.7384], ["N", 0.1423, 0.9009, 0.4386], ["N", 0.5241, 0.7481, 0.964], ["N", 0.527, 0.9432, 0.2373], ["N", 0.3783, 0.2826, 0.711], ["B", 0.1262, 0.229, 0.6847], ["N", 0.3942, 0.5221, 0.9988], ["B", 0.8037, 0.6632, 0.7585], ["N", 0.7675, 0.4122, 0.9138], ["N", 0.6999, 0.9359, 0.3764], ["N", 0.4752, 0.5721, 0.2459], ["B", 0.3242, 0.4818, 0.4513], ["B", 0.7631, 0.0034, 0.6819], ["Al", 0.5332, 0.3373, 0.7101], ["Al", 0.8784, 0.5477, 0.2318], ["N", 0.3674, 0.7391, 0.3525], ["B", 0.6971, 0.9738, 0.0084], ["B", 0.1086, 0.4089, 0.8419], ["Al", 0.7188, 0.4098, 0.3293], ["B", 0.6526, 0.1412, 0.6058], ["N", 0.0351, 0.863, 0.8244], ["Al", 0.1544, 0.5523, 0.2764], ["Al", 0.9123, 0.8479, 0.7086], ["N", 0.5279, 0.4816, 0.6487], ["B", 0.687, 0.3604, 0.9926], ["B", 0.6374, 0.7507, 0.0026], ["N", 0.9501, 0.2834, 0.4481], ["Al", 0.5781, 0.1075, 0.8299], ["B", 0.7479, 0.2591, 0.8029], ["N", 0.9826, 0.8949, 0.0448], ["N", 0.0355, 0.7003, 0.9741], ["N", 0.7416, 0.7669, 0.7132], ["B", 0.2713, 0.8857, 0.9971], ["Al", 0.1172, 0.4776, 0.5548], ["Al", 0.9177, 0.012, 0.128], ["N", 0.2749, 0.5085, 0.565], ["Al", 0.9802, 0.2255, 0.9027], ["Al", 0.0355, 0.5364, 0.9947], ["N", 0.3327, 0.3518, 0.1732], ["B", 0.8186, 0.9641, 0.3419], ["N", 0.9298, 0.6831, 0.7812], ["N", 0.7244, 0.5506, 0.2676], ["N", 0.5575, 0.213, 0.5704], ["Al", 0.9739, 0.7725, 0.2667], ["N", 0.2828, 0.1901, 0.8909], ["N", 0.4453, 0.1747, 0.1323], ["B", 0.9942, 0.5752, 0.7385], ["B", 0.1253, 0.1614, 0.2149], ["B", 0.704, 0.7457, 0.5932], ["B", 0.9678, 0.38, 0.3681], ["B", 0.4187, 0.9463, 0.2772], ["Al", 0.4246, 0.4204, 0.2804], ["B", 0.2351, 0.0454, 0.6317], ["N", 0.2723, 0.9433, 0.7087], ["N", 0.1488, 0.5398, 0.1138], ["N", 0.887, 0.7158, 0.1281], ["B", 0.7839, 0.4402, 0.7882], ["B", 0.9657, 0.7756, 0.0467], ["Al", 0.3112, 0.3569, 0.5935], ["Al", 0.6094, 0.6244, 0.1881], ["B", 0.8841, 0.0654, 0.8475], ["N", 0.1342, 0.1585, 0.3463], ["B", 0.0604, 0.8559, 0.5048], ["B", 0.356, 0.192, 0.7961], ["N", 0.2202, 0.1667, 0.14], ["N", 0.0966, 0.2834, 0.7983], ["B", 0.8183, 0.0631, 0.5133], ["Al", 0.9225, 0.6586, 0.5207], ["N", 0.7077, 0.8544, 0.0231], ["N", 0.8881, 0.39, 0.2711], ["N", 0.309, 0.9613, 0.2981], ["N", 0.7508, 0.653, 0.5256], ["N", 0.2965, 0.5369, 0.3435], ["N", 0.9572, 0.3416, 0.0084], ["N", 0.3969, 0.3777, 0.4486], ["Al", 0.2683, 0.4436, 0.0619], ["N", 0.1746, 0.9631, 0.9582], ["N", 0.8811, 0.5262, 0.0581], ["B", 0.6962, 0.9075, 0.496], ["N", 0.7661, 0.1622, 0.561], ["Al", 0.387, 0.6681, 0.935], ["Al", 0.3455, 0.7878, 0.7096], ["N", 0.7291, 0.2618, 0.0702], ["N", 0.6923, 0.6462, 0.0487], ["Al", 0.2309, 0.8223, 0.3257], ["N", 0.8177, 0.1767, 0.8796], ["Al", 0.9049, 0.2868, 0.146], ["N", 0.6443, 0.0424, 0.696], ["N", 0.7822, 0.0529, 0.0536], ["N", 0.0013, 0.5568, 0.6166], ["Al", 0.8189, 0.3084, 0.5574], ["N", 0.3971, 0.725, 0.5761], ["N", 0.9129, 0.6573, 0.3572], ["N", 0.9796, 0.8044, 0.5663], ["B", 0.4883, 0.4626, 0.0087], ["N", 0.8779, 0.0473, 0.408], ["N", 0.805, 0.3388, 0.7204], ["Al", 0.6781, 0.5199, 0.601], ["Al", 0.4213, 0.1509, 0.6104], ["N", 0.4273, 0.0919, 0.7655], ["Al", 0.6039, 0.8748, 0.6965], ["N", 0.7862, 0.9561, 0.5686], ["N", 0.576, 0.3922, 0.0329], ["B", 0.8659, 0.4233, 0.9892], ["N", 0.5871, 0.0187, 0.962], ["N", 0.62, 0.8267, 0.5489], ["Al", 0.7453, 0.6698, 0.3681], ["N", 0.3708, 0.9641, 0.0128], ["Al", 0.9697, 0.1513, 0.352], ["N", 0.9954, 0.0653, 0.9056], ["N", 0.8509, 0.9885, 0.7622], ["B", 0.3352, 0.2306, 0.1554], ["B", 0.7718, 0.1647, 0.0034], ["B", 0.01, 0.7487, 0.86], ["B", 0.2012, 0.2789, 0.8829], ["B", 0.6211, 0.8795, 0.2949], ["Al", 0.4869, 0.8924, 0.9286], ["N", 0.3418, 0.6548, 0.7864], ["N", 0.5811, 0.3337, 0.2965], ["N", 0.6583, 0.7655, 0.2659], ["B", 0.3863, 0.6213, 0.3073], ["B", 0.3871, 0.9765, 0.7507], ["N", 0.1554, 0.3104, 0.5909], ["Al", 0.557, 0.3301, 0.4586]]}, "structure_after_r2scan": {"lattice_angstrom": [[11.547, 0.132, -0.041], [0.132, 11.875, 0.023], [-0.041, 0.023, 11.544]], "sites_fractional": [["B", 0.0469, 0.9444, 0.9473], ["N", 0.6223, 0.2519, 0.8106], ["Al", 0.262, 0.086, 0.0094], ["B", 0.8172, 0.6299, 0.0622], ["Al", 0.395, 0.5825, 0.6645], ["Al", 0.1177, 0.2818, 0.4441], ["Al", 0.1677, 0.7022, 0.0887], ["Al", 0.4904, 0.0329, 0.0986], ["Al", 0.5688, 0.2753, 0.1502], ["Al", 0.772, 0.8168, 0.1592], ["N", 0.3045, 0.0838, 0.5356], ["N", 0.1391, 0.11, 0.6842], ["Al", 0.2271, 0.0364, 0.4059], ["N", 0.7065, 0.4034, 0.4902], ["N", 0.2831, 0.7708, 0.0191], ["N", 0.1944, 0.3891, 0.9296], ["N", 0.4639, 0.8842, 0.7689], ["N", 0.8768, 0.9041, 0.248], ["N", 0.0381, 0.5079, 0.8325], ["N", 0.0782, 0.4379, 0.3849], ["N", 0.9894, 0.1474, 0.1888], ["Al", 0.1349, 0.9915, 0.7973], ["B", 0.392, 0.7367, 0.467], ["N", 0.1292, 0.7284, 0.2475], ["N", 0.7649, 0.5526, 0.7436], ["N", 0.1433, 0.9017, 0.4419], ["N", 0.5248, 0.7516, 0.9681], ["N", 0.5237, 0.9383, 0.2341], ["N", 0.3784, 0.2813, 0.7115], ["B", 0.1241, 0.2319, 0.6859], ["N", 0.3961, 0.5255, 0.997], ["B", 0.8005, 0.6652, 0.7599], ["N", 0.7699, 0.4133, 0.9198], ["N", 0.6987, 0.9379, 0.3709], ["N", 0.4757, 0.5725, 0.2424], ["B", 0.3243, 0.4825, 0.4538], ["B", 0.7606, 0.001, 0.6809], ["Al", 0.5324, 0.338, 0.7106], ["Al", 0.8789, 0.5404, 0.2325], ["N", 0.371, 0.7386, 0.3521], ["B", 0.6993, 0.9729, 0.0073], ["B", 0.1037, 0.4079, 0.8444], ["Al", 0.7173, 0.4112, 0.3287], ["B", 0.6528, 0.1409, 0.6051], ["N", 0.0386, 0.8628, 0.8206], ["Al", 0.1542, 0.5529, 0.2768], ["Al", 0.9132, 0.8471, 0.7073], ["N", 0.5267, 0.4823, 0.6537], ["B", 0.691, 0.3592, 0.9963], ["B", 0.641, 0.7528, 0.0021], ["N", 0.9514, 0.2815, 0.45], ["Al", 0.5776, 0.1065, 0.8272], ["B", 0.7452, 0.2588, 0.8026], ["N", 0.9856, 0.8952, 0.0449], ["N", 0.0382, 0.7039, 0.9719], ["N", 0.7328, 0.7659, 0.7128], ["B", 0.274, 0.8884, 0.001], ["Al", 0.114, 0.4751, 0.5543], ["Al", 0.9189, 0.009, 0.1306], ["N", 0.2725, 0.509, 0.5675], ["Al", 0.9781, 0.2222, 0.9052], ["Al", 0.0386, 0.5456, 0.9939], ["N", 0.3353, 0.3519, 0.1713], ["B", 0.8185, 0.964, 0.3401], ["N", 0.9291, 0.6869, 0.7787], ["N", 0.7234, 0.5495, 0.266], ["N", 0.5573, 0.2128, 0.5684], ["Al", 0.9729, 0.7658, 0.2659], ["N", 0.2823, 0.1908, 0.8915], ["N", 0.449, 0.1739, 0.1365], ["B", 0.9901, 0.5759, 0.7386], ["B", 0.1256, 0.1614, 0.2145], ["B", 0.7, 0.7449, 0.5904], ["B", 0.9671, 0.3764, 0.3688], ["B", 0.4141, 0.9392, 0.2719], ["Al", 0.4249, 0.4235, 0.2803], ["B", 0.2336, 0.0481, 0.6302], ["N", 0.2698, 0.9459, 0.7073], ["N", 0.1533, 0.544, 0.1121], ["N", 0.8901, 0.7178, 0.1244], ["B", 0.782, 0.443, 0.7925], ["B", 0.9682, 0.7787, 0.0457], ["Al", 0.3112, 0.3599, 0.5961], ["Al", 0.6094, 0.6266, 0.1832], ["B", 0.8823, 0.0625, 0.8467], ["N", 0.1357, 0.1589, 0.3468], ["B", 0.0593, 0.8557, 0.5047], ["B", 0.3555, 0.1916, 0.7959], ["N", 0.2211, 0.1694, 0.1392], ["N", 0.0916, 0.2834, 0.8015], ["B", 0.8167, 0.0637, 0.5122], ["Al", 0.9214, 0.6581, 0.5199], ["N", 0.7116, 0.855, 0.0214], ["N", 0.8859, 0.3859, 0.2716], ["N", 0.3027, 0.9567, 0.292], ["N", 0.7473, 0.6512, 0.5252], ["N", 0.2983, 0.5392, 0.3449], ["N", 0.9592, 0.3359, 0.013], ["N", 0.3967, 0.3791, 0.4507], ["Al", 0.2716, 0.446, 0.0593], ["N", 0.1758, 0.964, 0.9589], ["N", 0.8883, 0.5264, 0.0599], ["B", 0.6969, 0.9097, 0.4914], ["N", 0.7688, 0.1618, 0.5654], ["Al", 0.3891, 0.6729, 0.9391], ["Al", 0.3448, 0.7903, 0.7101], ["N", 0.7339, 0.2595, 0.0742], ["N", 0.6971, 0.6478, 0.046], ["Al", 0.2297, 0.8207, 0.3268], ["N", 0.8165, 0.1746, 0.8789], ["Al", 0.9004, 0.281, 0.1473], ["N", 0.6413, 0.0403, 0.6927], ["N", 0.7819, 0.0519, 0.054], ["N", 0.9981, 0.5556, 0.6163], ["Al", 0.8177, 0.307, 0.5599], ["N", 0.4003, 0.723, 0.5784], ["N", 0.9132, 0.6516, 0.3552], ["N", 0.9767, 0.8027, 0.5618], ["B", 0.4894, 0.4619, 0.0072], ["N", 0.8736, 0.05, 0.4042], ["N", 0.7992, 0.342, 0.7227], ["Al", 0.6778, 0.5185, 0.6044], ["Al", 0.4213, 0.1519, 0.6083], ["N", 0.4247, 0.091, 0.764], ["Al", 0.6012, 0.8752, 0.6918], ["N", 0.7853, 0.9581, 0.5656], ["N", 0.5761, 0.388, 0.0319], ["B", 0.8729, 0.4221, 0.9924], ["N", 0.5881, 0.0184, 0.96], ["N", 0.6202, 0.8297, 0.5413], ["Al", 0.7442, 0.6663, 0.3659], ["N", 0.3727, 0.9663, 0.014], ["Al", 0.9701, 0.1504, 0.354], ["N", 0.9966, 0.063, 0.9011], ["N", 0.8473, 0.9842, 0.7643], ["B", 0.3375, 0.2317, 0.1556], ["B", 0.7715, 0.1624, 0.0041], ["B", 0.0139, 0.7518, 0.8569], ["B", 0.202, 0.2814, 0.8839], ["B", 0.6201, 0.8767, 0.2933], ["Al", 0.4897, 0.894, 0.9295], ["N", 0.3399, 0.6606, 0.7896], ["N", 0.5803, 0.3367, 0.2964], ["N", 0.6587, 0.7648, 0.2636], ["B", 0.3878, 0.6217, 0.3065], ["B", 0.3846, 0.9779, 0.751], ["N", 0.1557, 0.3131, 0.5938], ["Al", 0.5577, 0.3297, 0.4584]]}, "run_times": ["r²SCAN and HSE06 on the channel's crystal in our DFT code (8 atoms): 279 s on 16 vCPUs (AMD EPYC).", "melt, quench and vibrations of the glass with PET-MAD, 6 runs (148 atoms): 2,502 to 3,909 s each on 4 vCPUs (AMD EPYC, Intel Xeon).", "r²SCAN relaxation of the glass in our DFT code, 6 runs (148 atoms): 142 to 265 s each on 16 vCPUs (AMD EPYC, Intel Xeon).", "levels of the glass in our DFT code, once with HSE06 and twice with dielectric-dependent PBE0, 6 runs (148 atoms): 156 to 377 s each on 16 vCPUs (AMD EPYC, Intel Xeon).", "melt and quench of the insulator on the channel with PET-MAD, 10 runs (308 atoms): 1,417 to 2,510 s each on 16 vCPUs (AMD EPYC).", "r²SCAN relaxation of the stack in our DFT code, 10 runs (308 atoms): 220 to 495 s each on 16 vCPUs (AMD EPYC, Intel Xeon)."]}